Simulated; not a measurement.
{"fragment": "P", "formula": "P", "face": "CoAl(110)", "about": "Part of a network of reactions for the thermal atomic layer deposition of CoAl on itself. The slab was cut from the crystal at rev-vdW-DF2's lattice (a = 2.839 Å), and is 6.2 Å thick, with its lowest 50% of atoms held and Al and Co outermost. It's the face that NiAl and RhAl have lowest in rev-vdW-DF2, and its surface energy is 5% above that of CoAl's own lowest, (210), at the middle of the film's range of chemical potentials. In rev-vdW-DF2's tests of this slab with Cl, CO and an adatom, a finer k-mesh than the energies' moved an energy of adsorption by up to 0.02 eV (0.8%), a wider cell (where the site was the same) by 0.006 eV (0.3%), and more held layers by 0.04 eV (1.9%), where the percentages are of those energies' mean size. The clean slab has no moment in rev-vdW-DF2, but r²SCAN+rVV10 has a magnetic state that is 41 meV an atom lower, which isn't used.", "method": "Plane-wave PAW DFT. rev-vdW-DF2 made the structures and vibrations, from starts that learned potentials proposed, and r²SCAN+rVV10, optB88-vdW and RPBE are single points on those structures. optB88-vdW is close kin to rev-vdW-DF2, so their agreement shows little, and RPBE has no dispersion, so it binds large fragments too weakly. A star marks what is adsorbed. Each fragment is alone in its cell on a clean face, where a film that grows is crowded and rough. Energies are electronic, with no zero-point energy unless they say so. The slab is Al32Co32, with its lowest 32 atoms held, in a cell of 0.91 nm² by 20 Å, with a dipole correction. Its k-mesh is 2×2 shifted for structures and 3×3 shifted for energies, which are extrapolated from a Gaussian smearing of 0.2 eV. Each energy had a search for lower electronic states. rev-vdW-DF2's also tested for a magnet, and the other methods have spin only where it found one. Free molecules and solids were relaxed in rev-vdW-DF2 too, in cells and meshes of their own, and each method has one cutoff for them and the slab. Atoms count as bonded within 1.22 times the sum of their covalent radii plus 0.1 Å, and hollows of different stacking aren't told apart. Wavenumbers are with the slab held still, so by the reduced mass the stretch of a bond to one of its atoms is too low, by up to about half where that atom is much the lighter.", "search": "The learned potential PET-MAD relaxed 32 starts, which were made by docking it at random sites. Another learned potential relaxed 48 more starts. DFT relaxed 2 of the proposed structures.", "known_errors": ["Against 9 binding energies of H, O and small molecules on Ru, Rh and Ir, derived from measurements, the mean absolute error was 0.33 eV (29% of the mean size) in rev-vdW-DF2, 0.49 (43%) in r²SCAN+rVV10, 0.33 (29%) in optB88-vdW and 0.29 (25%) in RPBE. In rev-vdW-DF2, all of them were too strong. RPBE's error is mostly that of NH₃ and two alkanes, which it binds too weakly or not at all. In rev-vdW-DF2, 7 differences between them of over 0.2 eV (0.61 on average) were 25% off, and 100% had the right sign. So rev-vdW-DF2 missed our pass mark (0.2 eV and 25%, with differences under 50% off and 85% right in sign). Trends between faces are barely tested. No measured case had a halogen, a precursor or a large ligand, or was on Mo or a compound.", "No measured case had B, Si, P, a bare cluster or a C–C scission, and the error in an energy of formation grows with each atom.", "A random 75 early fragments were searched again, about three times as hard and from another seed. In rev-vdW-DF2 that found a state over 0.1 eV lower (3% of a mean formation energy) in 6 of them, by at most 0.8 eV. The larger ones among them had had about 50 to 65 starts on PET-MAD, where later ones have 112."], "formation_energy_eV": {"reaction": "PH3(g) → P* + 1.5 H2(g)", "rev-vdW-DF2": -1.59, "r²SCAN+rVV10": -1.69, "optB88-vdW": -1.51, "RPBE": -1.21, "range": "0.48 eV, 32% of their mean size (0.18 eV without RPBE)", "signs": "agree"}, "in_rev-vdW-DF2": {"bonded": "P to 2 Al and 2 Co", "bonds_to_the_slab_Å": {"P1–Co(s)": [2.15, 2.15], "P1–Al(s)": [2.61, 2.61]}, "bader_charge_e": -0.64, "work_function_eV": {"clean": 5.0, "with_it": 5.09}, "d_band_centre_of_the_bonded_atoms_when_clean_eV": -0.72, "largest_move_of_a_slab_atom_Å": 0.1, "wavenumbers_cm-1": "138 239 344", "poses_and_their_eV_above_it_on_the_structures_mesh": [["P to 2 Al and 2 Co", 0.0], ["P to 2 Al and 2 Co", 0.69]], "structure_Å": "P1 0.00 0.00 1.53; Al(s) 1.71 -1.21 -0.03; Al(s) -1.71 1.21 -0.03; Co(s) -0.80 -1.14 -0.11; Co(s) 0.80 1.14 -0.11"}, "run_times": ["a search for a fragment's poses with the learned potential PET-MAD (65 atoms): 45 s on 16 vCPUs (AMD EPYC).", "relaxations with a learned potential, and not DFT (65 atoms): 3 s on one shared H100.", "rev-vdW-DF2 relaxation of a slab, 3 runs (64 to 65 atoms): 17 to 32 s each on 16 vCPUs (AMD EPYC).", "rev-vdW-DF2 single point on a slab, with a search for lower electronic states, 3 runs (64 to 65 atoms): 13 to 246 s each on 16 vCPUs (AMD EPYC).", "r²SCAN+rVV10 single point on a slab, with a search for lower electronic states, 2 runs (64 to 65 atoms): 79 to 105 s each on 16 vCPUs (AMD EPYC).", "optB88-vdW single point on a slab, with a search for lower electronic states, 2 runs (64 to 65 atoms): 28 to 34 s each on 16 vCPUs (AMD EPYC, Intel Xeon).", "RPBE single point on a slab, with a search for lower electronic states, 2 runs (64 to 65 atoms): 17 to 27 s each on 16 vCPUs (AMD EPYC).", "rev-vdW-DF2 force constants of an adsorbate by finite differences in the DFT code (65 atoms): 41 s on 16 vCPUs (AMD EPYC)."]}